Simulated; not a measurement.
{"formula": "NdMn3V4O12", "space_group": "R-3", "property": "Bader charges", "method": {"name": "r²SCAN+U (U = 1.7 eV on Mn and 1 eV on V), with Bader's analysis of the density", "program": "our DFT code", "known_error": "In our tests on ten compounds of lanthanides with 4f in the core, our DFT code's charge on the lanthanide was 0.03 to 0.08 e higher than VASP's, and no other element's differed by more."}, "notes": ["A Bader charge is not an oxidation state: in a salt it's usually smaller, and in an alloy it also counts how the atoms share the space.", "Our own script averages the atoms' charges, and gives any maximum of the density on a bond between two like atoms of a non-metal or metalloid to those atoms.", "The remaining notes are on the crystal's structure and ground state.", "The crystal's structure is within 0.1 Å of space group Im-3.", "Nd is calculated as trivalent, with its 4f electrons held in the core, so their moment and levels are left out. Its PAW file is pslibrary's, regenerated with an added f projector that was set by agreement with VASP.", "In our tests on oxides, the gap in r²SCAN with a U missed measured ones by 0.5 eV on average, and was about as often too wide as too narrow.", "r²SCAN+U can choose the wrong magnetic order, or give one to a crystal that really has none.", "With a U, an order of the d orbitals can distort a crystal far more than it really does."], "values": {"mean_charges_e": {"Nd": 2.19, "Mn": 1.73, "V": 2.0, "O": -1.28}, "mean_basin_volumes_Å3": {"Nd": 14.9, "Mn": 9.3, "V": 7.4, "O": 11.3}}, "structure": {"cell": {"a": 10.564, "c": 6.458}, "sites": [["Nd", "3a", 0, 0, 0], ["Mn", "9e", 0.5, 0, 0], ["V", "3b", 0, 0, 0.5], ["V", "9d", 0.5, 0, 0.5], ["O", "18f", 0.0159, 0.1595, 0.6809], ["O", "18f", 0.0446, 0.264, 0.0828]], "relaxed_in": "r²SCAN+U (U = 1.7 eV on Mn and 1 eV on V)", "starting_structure": "a calculated one from the Materials Project"}, "ground_state": {"method": "r²SCAN+U", "program": "our DFT code", "energy_above_hull_meV_per_atom": 30, "magnetic_order_without_4f_moments": "ferromagnetic"}, "notes_on_the_results": {"notes": ["The remaining notes are on the crystal's structure and ground state.", "The crystal's relaxation began in space group Im-3 with 20 atoms in the primitive cell, and didn't keep that symmetry."]}, "run_times": {"this_property": ["Our DFT code, r²SCAN+U single point with Bader charges (20 atoms, 6×6×6 k-mesh, spin-polarised): 33 s on 16 vCPUs (AMD EPYC)."]}}